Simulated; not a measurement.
{"formula": "MoCr3B4", "space_group": "Imm2", "property": "magnetic ground state among collinear orders", "method": {"name": "r²SCAN", "program": "dft", "known_error": "On metals of V to Ni other than oxides and halides in our tests, it told rightly whether a magnet has a net moment or is an antiferromagnet in 82 of 96, made strong magnets' net moments 14% too large on average, and gave moments to 13 of 22 that have no magnetic order. Its competing phases and elements may have used any of our builds. Put on one zero, their energies agreed within 0.13 meV per atom in nine of ten, but about one magnetic run in fifty ended in another state."}, "notes": ["The moments are spins alone, and a site's is that within a sphere whose radius is about 0.4 of its atom's shortest bond.", "A label such as Cr2 counts that element's sites, in the structure's order.", "r²SCAN puts the magnetic metals Cr, Fe and Co too low in energy beside many of their compounds, so one that has been made can seem unstable, most of all where that element is among its competing phases.", "Plain r²SCAN's moments in the antiferromagnetic metals that we tested were about right where the measured ones are large, but 1 to 2 μB too high where those are about 2 μB or less. Plain r²SCAN also gives moments, small or large, to many metals that have no magnetic order."], "caution": "Some of these results are doubtful; see the notes after them.", "structure": {"cell": {"a": 2.973, "b": 2.986, "c": 16.004}, "sites": [["Mo", "2a", 0, 0, 0], ["Cr", "2a", 0, 0, 0.3934], ["Cr", "2b", 0, 0.5, 0.2533], ["Cr", "2b", 0, 0.5, 0.6485], ["B", "2a", 0, 0, 0.5488], ["B", "2a", 0, 0, 0.8529], ["B", "2b", 0, 0.5, 0.1126], ["B", "2b", 0, 0.5, 0.7903]], "relaxed_in": "r²SCAN", "starting_structure": "a calculated one from the Open Quantum Materials Database"}, "values": {"magnetic_order": "antiferromagnetic", "kind_of_order_is_decided_in_this_method": true, "net_moment_μB_per_formula_unit": 0.0, "site_moments_μB": {"Cr2": [1.18, -1.18], "Cr3": [1.1, -1.1]}, "list_of_orders": [{"order": "the ground state's order (spins opposed in half of the Cr2–Cr3 pairs at 2.67 Å and all at 6.35 Å)", "energy_meV_per_magnetic_atom": -32}, {"order": "spins opposed in half of the Cr2–Cr3 pairs at 2.67 Å and none at 6.35 Å (0.9 μB on only 2/3 of the Cr)", "energy_meV_per_magnetic_atom": -20}, {"order": "spins opposed in half of the Cr2–Cr3 pairs at 2.67 Å, half of the Cr1–Cr2 pairs at 2.69 Å and all of the Cr2–Cr3 pairs at 6.35 Å (0.2 to 0.8 μB on Cr)", "energy_meV_per_magnetic_atom": -9.2}, {"order": "no moments", "energy_meV_per_magnetic_atom": 0}]}, "ground_state": {"method": "r²SCAN", "program": "dft", "energy_above_hull_meV_per_atom": 22}, "notes_on_the_results": {"notes": ["By their coarse meshes of k-points, the list's energies can be several meV off.", "Spins are opposed in half of the Cr2–Cr3 pairs at 2.69 Å and in all of the Cr2–Cr2 pairs at 2.98 Å.", "This is the lowest state found from 25 collinear starts. The list's distances and energies, per magnetic atom, are from rougher runs with fewer k-points, on the structure relaxed from parallel spins. With the two compared states relaxed and with the full k-points, this state lies 38 meV per magnetic atom below the state without moments. The list leaves out further states, from −5.7 up. The atoms that count as magnetic here are 2/3 of the Cr."]}}